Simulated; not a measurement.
{"formula": "Al2SbAs", "space_group": "I-42d", "property": "point defect", "of": {"defect": "As on Sb's site"}, "method": {"name": "DD-RSH-CAM supercell at one k-point, with the atoms held where r²SCAN+rVV10 left them after a search in PBEsol, and corrected for its size", "program": "VASP 6.6.1, with our DFT code for the band gap and the permittivities, and pydefect 0.10.1 for the correction", "known_error": "This sort of defect wasn't checked systematically, but donors' levels deeper than 0.1 eV were 0.4 eV from measured ones on average, and anion vacancies' 0.2 eV."}, "notes": ["Charges from +2 to −2 were calculated, in a supercell of 48 atoms whose images lie 11.1 Å apart. There, at one mean-value k-point, away from Γ, VASP relaxed twelve defect structures with PBEsol, and then, with r²SCAN+rVV10, the best at each charge that the defect held. A relaxation stops, often at its first step in the second functional, once it is predicted to gain under 4 meV more in the first or 8 meV in the second, and that gain is counted. One that runs out of steps may have up to 50 meV left. The size correction (after Kumagai and Oba) uses a static permittivity of 11.0 to 11.1 by axis.", "An electron that might trap itself beside it wasn't sought. Only the nearest neighbours are listed, so longer bonds may be left out.", "The remaining notes are on the crystal's structure and ground state.", "The gap in r²SCAN+rVV10 is typically 20 to 30% too narrow, by our tests.", "With spin–orbit coupling a gap in r²SCAN+rVV10 is usually too narrow, so it needn't be nearer the real one than the gap without."], "structure": {"cell": {"a": 5.914, "c": 11.784}, "sites": [["Al", "8d", 0.2763, 0.25, 0.125], ["Sb", "4a", 0, 0, 0], ["As", "4b", 0, 0, 0.5]], "relaxed_in": "r²SCAN+rVV10", "starting_structure": "a calculated one from the Alexandria database"}, "values": {"host_band_gap_eV": 1.91, "stable_charges": [0], "transition_levels": []}, "ground_state": {"method": "r²SCAN+rVV10", "program": "our DFT code", "energy_above_hull_meV_per_atom": 18, "magnetic_order": "none"}, "notes_on_the_results": {"notes": ["VASP then ran DD-RSH-CAM on one of the defect's structures and on the perfect cell, with the atoms held. Those are the states that were stable in r²SCAN or might become so, and the hybrid hasn't tested any other charge. The valence-band top is the perfect cell's highest level, moved by r²SCAN's step from its k-point to the true top, and the gap of 1.9 eV is DD-RSH-CAM's by our DFT code. These values leave out spin–orbit coupling, which narrows the ground state's gap by 0.14 eV. DD-RSH-CAM's share of exact exchange falls from 100% at short range to 11% at long range, which is the inverse of the crystal's electronic permittivity, and is half way between at 0.4 Å.", "The defect is neutral at every Fermi level, with no level found in the gap. No positive state was found to be stable in the gap. No negative state was found to be stable in the gap.", "Counting from the valence-band top, the study from r²SCAN+rVV10's energies, in HSE06's gap of 1.8 eV, has no level in the gap.", "At a charge of 0, it has 4 Al at 2.51 Å, where Sb had 4 Al at 2.65 Å."]}, "run_times": {"this_property": ["Our DFT code, r²SCAN DFPT permittivity and Born charges with their ground state (8 atoms, 75 k-points, 7×7×7 k-mesh for the density and further k-points of its own for the field's response): 73 s on 4 vCPUs (AMD EPYC).", "Our DFT code, RPA@r²SCAN dielectric matrix at one q-point with its ground state (8 atoms, 4 k-points, 860 empty bands, 150 eV screening cutoff): 16 s on 16 vCPUs (AMD EPYC).", "Our DFT code, DD-RSH-CAM single point (8 atoms, 75 k-points): 32 s on 16 vCPUs (AMD EPYC).", "Our DFT code, DD-RSH-CAM's screened stand-in single point with band energies (8 atoms, 75 k-points, bands at 2 k-points): 55 s on 16 vCPUs (AMD EPYC).", "Our DFT code, r²SCAN single point, 2 runs (8 atoms): 6 s (75 k-points) and 6 s (200 k-points) on 4 vCPUs.", "Our DFT code, r²SCAN single point with band energies, 3 runs (8 atoms): from 7 s (75 k-points, bands at 49 k-points) to 8 s (5×5×5 k-mesh, bands at 4 k-points) on 4 vCPUs, summing to 22 s.", "Our DFT code, HSE06 single point with band energies (8 atoms, 75 k-points, bands at 2 k-points): 37 s on 16 vCPUs (AMD EPYC).", "Our DFT code, r²SCAN DFPT Γ-point phonons, permittivity and Born charges with their ground state (8 atoms, 75 k-points, 7×7×7 k-mesh for the density and further k-points of its own for the field's response): 34 s on 16 vCPUs (AMD EPYC).", "pydefect, finite-size charge corrections, 11 runs: 2 to 3 s each on 4 vCPUs (AMD EPYC), summing to 27 s.", "Its runs, timed or not, include those on the perfect crystal, and the semilocal search for the defect's structures."]}}